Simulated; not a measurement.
{"formula": "Ca3La3(BO3)5", "space_group": "P6_3mc", "property": "vacancy", "of": {"defect": "B vacancy", "site": ["B", "2a", 0, 0, 0.4852], "charge": 0}, "method": {"name": "r²SCAN supercell, relaxed in a fixed cell", "program": "dft", "known_error": "In 25 pure metals the vacancy's energy was 0.3 eV from the measured one on average and up to 1.1 eV off, and five vacancies other than O's in compounds with a gap were 0.2 to 1.1 eV too low; no alloy or metallic compound was checked, and of magnetic compounds only two oxides, whose O vacancies were 0.3 and 0.9 eV too high."}, "notes": ["It is in a supercell of 104 atoms that repeats every 10.5 Å.", "In the compound the chemical potential of B is at most its element's, and wherever it is lower, the vacancy costs less by as much.", "Only the neutral defect was calculated, though in a crystal with a gap a charged one may cost less.", "An element's sites are numbered in the order in which the structure lists them.", "The remaining notes are on the crystal's structure and ground state.", "The gap in r²SCAN is typically 20 to 30% too narrow, by our tests."], "caution": "Some of these results are doubtful; see the notes after them.", "structure": {"cell": {"a": 10.52, "c": 6.393}, "sites": [["Ca", "6c", 0.473, 0.527, 0], ["La", "6c", 0.1563, 0.8437, 0.3202], ["B", "2a", 0, 0, 0.4852], ["B", "2b", "1/3", "2/3", 0.3355], ["B", "6c", 0.1989, 0.8011, 0.7863], ["O", "6c", 0.0754, 0.9246, 0.9786], ["O", "6c", 0.2265, 0.7735, 0.9839], ["O", "6c", 0.4096, 0.5904, 0.3351], ["O", "12d", 0.0724, 0.3738, 0.685]], "relaxed_in": "r²SCAN", "starting_structure": "a measured one from the Crystallography Open Database"}, "values": {"formation_energy_with_its_atom_put_in_its_element_eV": 8.56, "the_same_with_no_atom_moved_eV": 10.49, "element_as": "α-rhombohedral B (space group R-3m)", "change_of_net_moment_muB": 1.0}, "ground_state": {"method": "r²SCAN", "program": "dft", "energy_above_hull_meV_per_atom": 0, "magnetic_order": "none"}, "notes_on_the_results": {"notes": ["Of the sites that DFT relaxed, the cheapest is B1.", "Relaxing moves the nearest atoms: 3 O by between 0.32 Å inwards and 0.55 Å outwards. The distances that shorten by 0.4 Å or more, to under 3.6 Å, are 1 B–O from 2.56 to 1.49 Å, 1 O–O from 2.38 to 1.33 Å, 2 O–O from 3.02 to 2.44 Å and 2 O–O from 3.86 to 3.40 Å.", "The crystal's gap in r²SCAN is 4.98 eV, and the vacancy leaves 1.0 empty states in it, about 1.2 eV above the valence band.", "Many real oxides, nitrides and halides trap a hole on one or two anions beside a cation's vacancy, and a functional without exact exchange tends to spread it. So such a vacancy's empty levels may lie much deeper in the gap, and nothing here shows that it is a shallow acceptor.", "A learned potential (PET-OMat) gave DFT its first guesses. It also pushed the atoms around this vacancy to look for other minima, and the lowest that it reached in that way led DFT to the form that counts. Such a search can miss a still lower one. Six further starting structures for DFT, on two of the sites, had a new bond between two of the vacancy's anions, or one anion moved into the empty site. Those gave no clearly lower form. Also relaxed: B3 from a pushed guess, 0.83 eV higher (its largest move is O's 1.21 Å, its shortest new contact is O–O at 1.38 Å and its highest filled level lies about 0.5 eV above the valence band); B3 from a starting structure with bonded anions, 1.69 eV higher (its largest move is O's 0.48 Å, its shortest new contact is O–O at 1.51 Å and its highest filled level lies about 0.5 eV above the valence band); B1 from the undistorted crystal, 1.91 eV higher (its largest move is O's 0.10 Å); B3 from the undistorted crystal, 2.23 eV higher. A further site was relaxed only with that potential, which puts B2 higher, though it can misrank them."]}, "run_times": {"this_property": ["The learned potential PET-OMat, relaxations of a supercell with a vacancy (103 atoms, 3 defect positions): 2.0 min on 16 vCPUs (AMD EPYC).", "r²SCAN relaxation in a fixed cell, 21 runs (2×2×2 k-mesh): from 25 s (103 atoms, 7 steps) to 4.6 min (103 atoms, spin-polarised, 13 steps) on 16 vCPUs, summing to 47 min.", "r²SCAN single point, 23 runs: from 20 s (52 atoms, 54 k-points) to 2.9 min (103 atoms, 3×3×3 k-mesh, spin-polarised) on 16 vCPUs, summing to 28 min.", "r²SCAN single point (52 atoms, 16 k-points): 30 s on 4 vCPUs (Intel Xeon).", "Together these used 21 vCPU-hours.", "Its runs, timed or not, include those on the perfect crystal, but not any shared ones behind its element's energy."]}}